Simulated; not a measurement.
{"formula": "U2O3Cl4", "space_group": "C2/m", "property": "lattice thermal conductivity", "of": {"temperature_K": 300}, "method": {"name": "the phonons' Boltzmann equation by relaxation times, with three-phonon and isotope scattering but none by spins, and wave-like tunnelling between branches, on forces from r²SCAN+rVV10", "program": "The DFT code and phono3py 4.13, with our own scripts for the force constants", "known_error": "In our tests near 300 K, some in PBEsol, crystals that were too anharmonic for this method or had imaginary modes came out at 0.3 to 4 times the measured value."}, "notes": ["The crystal is taken as perfectly ordered, and any mixing of its elements on one kind of site, as in a solid solution, would usually lower the conductivity, and greatly if their masses differ widely.", "An element's sites are numbered in the order in which the structure lists them.", "Wavevectors q are in the reciprocal axes of the conventional cell.", "The vibrations are calculated without spin–orbit coupling, which can shift them with such heavy atoms.", "The remaining notes are on the crystal's structure and ground state.", "A partly filled 5f shell has several states in r²SCAN, and a calculation can end in one that is up to 0.1 eV per atom above the lowest, with another gap and another ranking of the magnetic orders.", "The ground state's moments on uranium are the spins alone, without the orbital moments that spin–orbit coupling brings. The real moments on uranium, and their order, may be quite different, or they may vanish.", "r²SCAN puts the filled 5f levels of uranium too high and the empty ones too low, so the real gap may be much wider than r²SCAN's, as it was by 1.5 to 2 eV in our tests of three dioxides.", "With spin–orbit coupling a gap in r²SCAN+rVV10 is usually too narrow, so it needn't be nearer the real one than the gap without.", "r²SCAN+rVV10 can choose the wrong magnetic order, or give one to a crystal that really has none."], "caution": "Some of these results are doubtful; see the notes after them.", "structure": {"cell": {"a": 16.051, "b": 4.08, "c": 7.28, "beta": 119.79}, "sites": [["U", "4i", 0.0771, 0, 0.3245], ["O", "2a", 0, 0, 0], ["O", "4i", 0.4319, 0, 0.6822], ["Cl", "4i", 0.1021, 0, 0.7282], ["Cl", "4i", 0.2271, 0, 0.2823]], "relaxed_in": "r²SCAN+rVV10", "starting_structure": "a calculated one from the Alexandria database"}, "values": {"conductivity_W_per_m_K": null}, "ground_state": {"method": "r²SCAN+rVV10", "program": "dft", "energy_above_hull_meV_per_atom": 42, "magnetic_order": "antiferromagnetic"}, "notes_on_the_results": {"notes": ["The conductivity isn't settled, since the fitted force constants give imaginary phonons, among them one of 12i cm⁻¹ at q = (8/21, 0, 1/7) (in the Brillouin zone of C2/m), moving the atoms mostly along b, with 73% of its kinetic energy on U and 19% on Cl (11% on Cl2), so the crystal may be unstable at 0 K in this method, though the error from the fit or the k-points can be as large in a soft mode.", "With the imaginary modes simply left out, phono3py gives 1.8 W/(m K) at 300 K, as a mean over directions, with principal values from 0.88 to 3.0. That is by relaxation times and tunnelling, and without four-phonon scattering. It may be far off, and counts as no value. In our test in DFT, five real crystals with modes of up to 110i cm⁻¹ came out at 0.3 to 1.9 times their measured conductivities.", "The forces are those of the antiferromagnetic state that was calculated, at 0 K. Its spins then have less symmetry than the crystal, so the fit averages the force constants over their domains, and misses the harmonic forces by 1.3%. Heat that the spins carry is left out, and so is their scattering of phonons. That scattering would lower the lattice's part, above all where the spins are disordered. In our test at 300 K, MnF₂, MnO and MnTe, and NiO and Fe₂O₃ with a U, came out at 0.7 to 1.4 times their measured conductivities, but Cr₂O₃ at 3.4 times.", "Its harmonic spectrum, by frozen waves, leaves it unsettled whether any mode is imaginary. The lowest came out at 1i cm⁻¹ at the zone-boundary point q = (1, 0, 0).", "The remaining notes are on the crystal's structure and ground state.", "The crystal's relaxation moved far from the starting structure.", "The crystal lies 42 meV per atom above another structure of this formula, one from our own calculations in space group C2/m too but with its atoms arranged differently."]}, "run_times": {"this_property": ["Drawing of randomly displaced supercells: 2 s on 4 vCPUs (AMD EPYC).", "r²SCAN+rVV10 single point, 82 runs (spin-polarised): from 30 s (54 atoms, 4 k-points) to 4.2 min (90 atoms, 12 k-points) on 16 vCPUs (Intel Xeon), summing to 2.1 h.", "PBEsol+U single point, 2 runs (18 atoms, 36 k-points, spin-polarised): 16 to 27 s each on 16 vCPUs (Intel Xeon).", "PBEsol+U single point, 2 runs (18 atoms, 12 k-points, spin-polarised, light settings): 17 to 21 s each on 4 vCPUs (Intel Xeon).", "PBEsol+U search for the lowest filling of the orbitals, 2 runs (18 atoms, spin-polarised, light settings): 10 s (6 k-points) and 92 s (8 k-points) on 4 vCPUs (Intel Xeon).", "PBEsol+U relaxation, stopped by an error (18 atoms, 36 k-points, spin-polarised, 30 steps): 9.9 min on 16 vCPUs (Intel Xeon).", "PBEsol+U relaxation, 2 runs (18 atoms, spin-polarised, 2 steps): 61 s (18 k-points) and 87 s (96 k-points) on 16 vCPUs (Intel Xeon).", "PBEsol+U single point with band energies, 2 runs (18 atoms, 96 k-points, spin-polarised): 44 s (bands at 30 k-points) and 98 s (bands at 107 k-points) on 16 vCPUs (Intel Xeon).", "PBEsol+U DFPT permittivity and Born charges with their ground state (18 atoms, 36 k-points, 4×4×4 k-mesh for the field's response in a reduced basis, spin-polarised): 3.9 min on 16 vCPUs (Intel Xeon).", "phono3py, harmonic phonons, after a fit of force constants to given forces (9 atoms, 1,350 q-points): 56 s on 16 vCPUs (AMD EPYC).", "phono3py, phonon Boltzmann transport by relaxation times with three-phonon scattering, after a fit of force constants to given forces (9 atoms, 1,350 q-points): 4.7 min on 16 vCPUs (AMD EPYC).", "Together these used 40 vCPU-hours."]}}